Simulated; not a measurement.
{"formula": "Na2Pb(SeO4)2", "space_group": "R-3m", "property": "refractive index and optical absorption", "method": {"name": "r²SCAN by independent particles, moved to HSE06's gap, without excitons, local fields, phonons or spin–orbit coupling", "program": "dft", "known_error": "In our tests on 54 crystals with direct gaps over 1.2 eV, it missed the refractive index measured below the gap by 3% on average, while Abbe numbers were about a quarter too high, and absorption near the edge was often only half the measured."}, "notes": ["If p, d or f levels of Pb form a band edge, spin–orbit coupling mixes them, which can brighten a weak or forbidden transition, though not one that parity forbids.", "The onsets share the error of HSE06's gap. In our tests on 56 compounds of Tl, Pb or Bi, HSE06 without spin–orbit coupling missed the measured gap by 0.5 eV on average, and was usually too wide.", "Coordinates of k are in the reciprocal axes of the conventional cell.", "The remaining notes are on the crystal's structure and ground state.", "The gap in r²SCAN is typically 20 to 30% too narrow, by our tests.", "With spin–orbit coupling a gap in r²SCAN is usually too narrow, so it needn't be nearer the real one than the gap without."], "caution": "Some of these results are doubtful; see the notes after them.", "values": {"refractive_index_at_long_wavelengths": 1.81, "electronic_permittivity": 3.28, "refractive_index_at_589_nm": 1.84, "birefringence_at_long_wavelengths": 0.001, "birefringence_at_589_nm": 0.001, "abbe_number": 39, "onset_of_direct_absorption_at_1_per_μm_eV": 5.73, "onset_above_band_gap_eV": 0.72, "onset_of_direct_absorption_at_10_per_μm_eV": 5.81, "direct_absorption_at_589_nm_per_μm": 0, "efficiency_of_an_ideal_solar_cell_0.5_μm_thick_by_direct_absorption_percent": 0.0}, "structure": {"cell": {"a": 5.579, "c": 19.762}, "sites": [["Na", "6c", 0, 0, 0.1986], ["Pb", "3a", 0, 0, 0], ["Se", "6c", 0, 0, 0.4054], ["O", "6c", 0, 0, 0.3223], ["O", "18h", 0.1609, 0.8391, 0.5667]], "relaxed_in": "r²SCAN", "starting_structure": "a calculated one, made by putting other elements into a structure from the Materials Project or the Crystallography Open Database and relaxing it with the learned potential PET-OMat"}, "ground_state": {"method": "r²SCAN", "program": "dft", "energy_above_hull_meV_per_atom": 22, "magnetic_order": "none"}, "notes_on_the_results": {"notes": ["Every transition is moved up by 1.02 eV, which makes the least direct gap 5.67 eV, as in HSE06. The band gap in HSE06 is 5.01 eV, and without phonons nothing is absorbed between the two.", "The transition across r²SCAN's least direct gap, at the zone-boundary point k = (0, 0, 1.5), is forbidden or nearly so: its Kane energy 2|p|²/m is under 0.01 eV. The first transition at that point whose mean Kane energy is 1 eV or more lies 0.07 eV higher.", "The polarisations' onsets lie close together: their spread, from where one reaches 1 per μm to where all do, is 0.05 eV.", "Up to 13 eV, the mean ε₂, smoothed by 0.1 eV, has 6 peaks, of which the lowest in energy and the most prominent are 2.3 at 6.0 eV, 4.8 at 7.3 eV, 4.6 at 10.3 eV and 3.5 at 12.5 eV.", "Spin–orbit coupling, which is left out, narrows the least direct gap by 0.35 eV, and may move the onsets by as much."]}, "run_times": {"this_property": ["HSE06 single point with band energies (13 atoms, 36 k-points, bands at 3 k-points): 30 s on 16 vCPUs (Intel Xeon).", "r²SCAN single point with independent-particle optics (13 atoms, 108 k-points, 95 bands, k·p interpolation between the k-points): 85 s on 4 vCPUs (Intel Xeon).", "r²SCAN single point with independent-particle optics (13 atoms, 108 k-points, 1 k-point for the optics, 25 empty bands): 15 s on 4 vCPUs (Intel Xeon).", "Together these used 15 vCPU-minutes."]}}